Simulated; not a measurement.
{"formula": "MnCoB", "space_group": "Fmmm", "property": "magnetic ground state among collinear orders", "method": {"name": "r²SCAN", "program": "dft", "known_error": "On metals of V to Ni other than oxides and halides in our tests, it told rightly whether a magnet has a net moment or is an antiferromagnet in 82 of 96, made strong magnets' net moments 14% too large on average, and gave moments to 13 of 22 that have no magnetic order. Its competing phases and elements may have used any of our builds. Put on one zero, their energies agreed within 0.13 meV per atom in nine of ten, but about one magnetic run in fifty ended in another state."}, "notes": ["The moments are spins alone, and a site's is that within a sphere whose radius is about 0.4 of its atom's shortest bond.", "The polarisation is averaged over about 0.1 eV.", "Moments that are too large can reverse the polarisation's sign, as they do in iron.", "r²SCAN puts the magnetic metals Cr, Fe and Co too low in energy beside many of their compounds, so one that has been made can seem unstable, most of all where that element is among its competing phases.", "In our tests r²SCAN made most magnetic metals' net moments too large, a few by over half. A weak moment can be several times too large, and even a large one may not be real."], "caution": "Some of these results are doubtful; see the notes after them.", "values": {"magnetic_order": "ferrimagnetic", "kind_of_order_is_decided_in_this_method": true, "net_moment_μB_per_formula_unit": 1.88, "magnetisation_T": 0.8, "site_moments_μB": {"Mn": [2.86, -1.9], "Co": 1.49}, "spin_polarisation_at_fermi_level_percent": 52, "list_of_orders": [{"order": "the ground state's order (spins opposed in all of the Mn–Mn pairs at 2.32 Å, all at 2.44 Å and none of the Co–Co pairs at 2.44 Å)", "energy_meV_per_magnetic_atom": -25}, {"order": "parallel spins", "energy_meV_per_magnetic_atom": 0}, {"order": "spins opposed in none of the Mn–Mn pairs at 2.32 Å, all at 2.44 Å and none of the Co–Co pairs at 2.44 Å", "energy_meV_per_magnetic_atom": 18.4}]}, "structure": {"cell": {"a": 4.197, "b": 7.124, "c": 7.309}, "sites": [["Mn", "8h", 0, 0.163, 0], ["Co", "8i", 0, 0, 0.3352], ["B", "8f", 0.25, 0.25, 0.25]], "relaxed_in": "r²SCAN", "starting_structure": "a calculated one from the Materials Project"}, "ground_state": {"method": "r²SCAN", "program": "dft", "energy_above_hull_meV_per_atom": 152}, "notes_on_the_results": {"notes": ["By their coarse meshes of k-points, the list's energies can be several meV off.", "The crystal lies 152 meV per atom above another structure of this formula, one from Alexandria in space group Pmma.", "Spins are opposed in all of the Mn–Mn pairs at 2.32 Å and in none of the Co–Co pairs at 2.41 Å.", "This is the lowest state found from 30 collinear starts. The list's distances and energies, per Mn or Co atom, are from rougher runs with fewer k-points, on one structure close to the final one. With the two compared states relaxed and with the full k-points, this state lies 25 meV per Mn or Co atom below parallel spins. The list leaves out further states, from +95 up.", "In its magnetic order, a distortion shifts atoms by up to 0.04 Å, which is averaged out in the structure that is given."]}}